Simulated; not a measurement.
{"formula": "Pd2Al13", "space_group": "P-1", "property": "electric field gradients and quadrupole couplings", "method": {"name": "r²SCAN", "program": "dft", "known_error": "In our tests on 74 crystals, 83 quadrupole couplings of various elements lay typically 10% from the measured ones, and within 25% four times in five, though small ones can be far off."}, "notes": ["The gradients are for atoms at rest. Vzz is the tensor's principal value of largest size. A coupling is the size of eQVzz/h, for the isotope's tabulated quadrupole moment Q (Stone, IAEA, INDC(NDS)-0833, 2021). A site's number counts its element's sites in the structure's order."], "caution": "Some of these results are doubtful; see the notes after them.", "values": {"sites": {"Pd": {"Vzz_1e21_V_per_m2": null}, "Al1": {"Vzz_1e21_V_per_m2": -0.44, "asymmetry": 0.83, "Vzz_axis": "at 29° to its shortest bond (to Al)", "isotope": "27Al", "quadrupole_coupling_size_MHz": 1.55, "highest_NQR_line_MHz": 0.422}, "Al2": {"Vzz_1e21_V_per_m2": 0.26, "asymmetry": 0.99, "isotope": "27Al", "quadrupole_coupling_size_MHz": 0.932, "highest_NQR_line_MHz": 0.247}, "Al3": {"Vzz_1e21_V_per_m2": -0.24, "asymmetry": 0.97, "Vzz_axis": "at 29° to its shortest bond (to Al)", "isotope": "27Al", "quadrupole_coupling_size_MHz": 0.868, "highest_NQR_line_MHz": 0.231}, "Al4": {"Vzz_1e21_V_per_m2": 0.37, "asymmetry": 0.55, "Vzz_axis": "towards a neighbouring Al", "isotope": "27Al", "quadrupole_coupling_size_MHz": 1.3, "highest_NQR_line_MHz": 0.371}, "Al5": {"Vzz_1e21_V_per_m2": -0.36, "asymmetry": 0.49, "Vzz_axis": "at 23° to its shortest bond (to Pd)", "isotope": "27Al", "quadrupole_coupling_size_MHz": 1.26, "highest_NQR_line_MHz": 0.363}, "Al6": {"Vzz_1e21_V_per_m2": -0.83, "asymmetry": 0.67, "Vzz_axis": "at 21° to its shortest bond (to Pd)", "isotope": "27Al", "quadrupole_coupling_size_MHz": 2.93, "highest_NQR_line_MHz": 0.819}, "Al7": {"Vzz_1e21_V_per_m2": -0.36, "asymmetry": 0.56, "Vzz_axis": "towards a neighbouring Al", "isotope": "27Al", "quadrupole_coupling_size_MHz": 1.26, "highest_NQR_line_MHz": 0.359}}}, "structure": {"cell": {"a": 4.805, "b": 6.361, "c": 8.32, "alpha": 72.15, "beta": 74.27, "gamma": 82.18}, "sites": [["Pd", "2i", 0.154, 0.7926, 0.4635], ["Al", "1a", 0, 0, 0], ["Al", "2i", 0.0538, 0.4034, 0.731], ["Al", "2i", 0.2056, 0.1932, 0.2129], ["Al", "2i", 0.2647, 0.6038, 0.9336], ["Al", "2i", 0.3133, 0.0069, 0.6595], ["Al", "2i", 0.407, 0.4013, 0.401], ["Al", "2i", 0.477, 0.7974, 0.1354]], "relaxed_in": "r²SCAN", "starting_structure": "a calculated one from the Alexandria database"}, "ground_state": {"method": "r²SCAN", "program": "dft", "energy_above_hull_meV_per_atom": 56, "magnetic_order": "none"}, "notes_on_the_results": {"notes": ["In 10²¹ V/m², Vzz comes out as −0.58 (asymmetry 0.37) at Pd. That isn't given as a value, since it changes much with the k-points.", "At Al1, a coarser mesh of k-points changes the gradient by 10%.", "At Al2, a coarser mesh of k-points changes the gradient by 13%.", "At Al3, a coarser mesh of k-points changes the gradient by 10%.", "At Al4, a coarser mesh of k-points changes the gradient by 20%.", "At Al5, a coarser mesh of k-points changes the gradient by 7%.", "At Al7, a coarser mesh of k-points changes the gradient by 10%.", "By Löwdin's projections, Al1's p orbital along the axis of Vzz holds 0.69 electrons, and the two across it 0.67 each on average; Al4's p orbital along the axis of Vzz holds 0.67 electrons, and the two across it 0.68 each on average; Al6's p orbital along the axis of Vzz holds 0.75 electrons, and the two across it 0.71 each on average. These counts move charge from anions to cations, so they compare only between sites with like neighbours, and to about 0.03 electron. In our tests an imbalance of under 0.2 electron followed the gradient poorly.", "Where the asymmetry is near 1, Vzz's sign and axis say little."]}, "run_times": {"this_property": ["r²SCAN single point with electric field gradients, 2 runs (15 atoms): 9 s (420 k-points) and 25 s (882 k-points) on 16 vCPUs (AMD EPYC).", "r²SCAN single point (15 atoms, 420 k-points): 19 s on 16 vCPUs (AMD EPYC).", "Together these used 14 vCPU-minutes."]}}